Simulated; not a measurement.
{"formula": "Mg(BH4)2", "space_group": "P4_2nm", "property": "piezoelectric response", "method": {"name": "r²SCAN, from the Berry phases and stresses of strained cells, the Born charges and the vibrations at Γ, at 0 K", "program": "dft", "known_error": "In our tests of r²SCAN on three crystals like wurtzite, d₃₃ was 2 to 20% from the measured one, and a soft crystal's coefficients, or those whose electrons' and atoms' parts largely cancel, can be much further off."}, "notes": ["The remaining notes are on the crystal's structure and ground state.", "The gap in r²SCAN is typically 20 to 30% too narrow, by our tests."], "values": {"largest_longitudinal_e_C_per_m2": null, "largest_longitudinal_d_pC_per_N": null, "largest_shear_d_pC_per_N": null, "size_of_hydrostatic_d_pC_per_N": null, "largest_longitudinal_g_mV_m_per_N": null, "largest_thickness_coupling_k2_percent": null, "largest_shear_thickness_coupling_k2_percent": null, "largest_clamped_film_e31f_C_per_m2": null, "largest_harvesting_figure_GPa": null, "e_C_per_m2": null, "d_pC_per_N": null}, "structure": {"cell": {"a": 5.79, "c": 5.61}, "sites": [["Mg", "2a", 0, 0, 0], ["B", "4c", 0.2358, 0.2358, 0.2617], ["H", "4c", 0.2253, 0.2253, 0.4759], ["H", "4c", 0.3751, 0.3751, 0.185], ["H", "8d", 0.0476, 0.2986, 0.1888]], "relaxed_in": "r²SCAN", "starting_structure": "a calculated one from the Materials Project"}, "ground_state": {"method": "r²SCAN", "program": "dft", "energy_above_hull_meV_per_atom": 31, "magnetic_order": "none"}, "notes_on_the_results": {"notes": ["No reliable coefficients were found. A vibration at Γ is imaginary, at 197i cm⁻¹, so in r²SCAN the crystal would distort, unless zero-point motion or heat holds it. The response to a strain is given only at a minimum. That vibration's kinetic energy is 92% H. Moving the atoms along the vibration at 197i cm⁻¹ would lower the space group to P4_2.", "The remaining notes are on the crystal's structure and ground state.", "The crystal lies 31 meV per atom above another structure of this formula, one from the Materials Project in space group I-4m2."]}, "run_times": {"this_property": ["r²SCAN DFPT Γ-point phonons, permittivity and Born charges with their ground state (22 atoms, 48 k-points, further k-points of its own for the field's response): 31 s on 16 vCPUs (AMD EPYC)."]}}